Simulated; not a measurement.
{"formula": "MgF2", "space_group": "P4_2/mnm", "property": "point defect", "of": {"defect": "Cr on Mg's site"}, "method": {"name": "r²SCAN supercell at one k-point, searched from several starting structures in PBEsol, corrected for its size, and set against HSE06's band edges", "program": "VASP 6.6.1, with our DFT code for the band edges and the permittivity, and pydefect 0.10.1 for the correction", "known_error": "Twenty-nine levels of Ti to Cu, nearly all in tetrahedral semiconductors, were 0.2 eV from measured ones on average, but both in gaps of over 3.5 eV were 0.8 too high; formation energies were 0.5 eV off for Schottky and Frenkel pairs, nearly all in halides, and a like calculation of neutral oxygen vacancies was 0.8 eV off."}, "notes": ["Charges from +4 to −2 were calculated, in a supercell of 78 atoms whose images lie 9.7 Å apart. There, at one mean-value k-point, away from Γ, VASP relaxed 43 defect structures with PBEsol, and then, with r²SCAN, the best at each charge that the defect held. A relaxation stops, often at its first step in the second functional, once it is predicted to gain under 4 meV more in the first or 8 meV in the second, and that gain is counted. One that runs out of steps may have up to 50 meV left. The size correction (after Kumagai and Oba) uses a static permittivity of 4.6 to 5.4 by axis.", "Only the nearest neighbours are listed, so longer bonds may be left out.", "The remaining notes are on the crystal's structure and ground state.", "The gap of a halide in r²SCAN is typically 25 to 35% too narrow, by our tests."], "caution": "Some of these results are doubtful; see the notes after them.", "structure": {"cell": {"a": 4.622, "c": 3.046}, "sites": [["Mg", "2a", 0, 0, 0], ["F", "4f", 0.3029, 0.3029, 0]], "relaxed_in": "r²SCAN", "starting_structure": "a measured one from the Crystallography Open Database"}, "values": {"stable_charges": null, "transition_levels": null, "formation_energy_with_fermi_level_at_valence_band_top_eV": null, "formation_energy_with_fermi_level_in_mid_gap_eV": null}, "ground_state": {"method": "r²SCAN", "program": "our DFT code", "energy_above_hull_meV_per_atom": 0, "magnetic_order": "none"}, "notes_on_the_results": {"notes": ["The band edges are HSE06's, by our DFT code, 9.5 eV apart. Aligned by the mean electrostatic potential, HSE06's valence-band top lies 1.12 eV below r²SCAN's, and its conduction-band bottom 0.31 eV above r²SCAN's, whose gap is 8.04 eV with the supercell's settings. Unless it is said below, a deep level stays put while those edges move, so its depth changes by that edge's shift.", "The defect's levels aren't settled, since at a charge of +4 and −2 a run didn't finish or didn't settle.", "The study goes on without counting those runs of the defect, so none of the numbers below is settled. That leaves no calculated state at a charge of +4 and −2, though one there may be stable. It may lie far lower, so any formation energy below may be far too high, and any charge beyond those that were calculated is a guess. As the Fermi level rises through the gap, the defect's charge goes from +2 to +1, then 0, then −1. (+2/+1) lies 0.94 eV above the valence-band top and 8.53 eV below the conduction-band bottom. (+1/0) lies 5.89 eV above the valence-band top and 3.58 eV below the conduction-band bottom. (0/−1) lies 8.99 eV above the valence-band top and 0.48 eV below the conduction-band bottom.", "At a charge of +2, with two unpaired electrons and 95% of the atoms' spin on one Cr, it has 6 F at 1.82 to 1.85 Å, where Mg had 6 F at 1.99 Å. At a charge of +1, with three unpaired electrons and 97% of the atoms' spin on one Cr, it has 6 F at 1.91 Å, where Mg had 6 F at 1.99 Å. At a charge of 0, with four unpaired electrons and 98% of the atoms' spin on one Cr, it has 6 F at 1.97 to 2.13 Å, where Mg had 6 F at 1.99 Å. At a charge of −1, with five unpaired electrons and 96% of the atoms' spin on one Cr, it has 6 F at 2.09 to 2.34 Å, where Mg had 6 F at 1.99 Å.", "Formation energy, not settled: −0.60 eV with the Fermi level in mid-gap (−6.27 eV at the valence-band top and 0.08 eV at the conduction-band bottom), under the conditions of growth that favour the defect most, with chemical potentials, counted from the elements at 0 K, of 0.00 eV for Cr and −3.23 eV for Mg, in equilibrium with elemental Cr and solid CrF₃ from the Materials Project. Where the energy is below zero, the defect would form until it had moved the Fermi level.", "At a charge of 0 the defect can capture a hole from the valence-band top, which frees 5.89 eV. Its luminescence isn't settled, since its levels aren't, so these numbers are only for information. The atoms then move, by 2.3 amu^½ Å in mass-weighted distance, and give 2.09 eV to phonons, so the emission peaks at 3.80 eV. Of that relaxation, 0.67 eV is the correction for the cell's size, mostly for the ions' polarisation beyond it. The motion and its forces are only those within the cell. By the forces that set off that motion, the phonons' mean energy is 55 meV, and so the Huang–Rhys factor is 38. That makes the band 0.80 eV wide at half its height in the cold, and 0.90 eV at 300 K. The two states' parabolas cross 1.7 eV up, which is the classical barrier to capture without light. Any error in HSE06's gap passes into these energies.", "At a charge of +4, +2 and 0 at least one starting structure didn't settle, or rearranged the whole cell, and is left out. Where Cr has a partly filled d or f shell, its levels are less sure, since r²SCAN misplaces such a shell."]}, "run_times": {"this_property": ["Our DFT code, r²SCAN single point (6 atoms, 128 k-points): 5 s on 4 vCPUs (Intel Xeon).", "Our DFT code, HSE06 single point with band energies (6 atoms, 108 k-points, bands at 3 k-points): 8 s on 16 vCPUs (Intel Xeon).", "Our DFT code, r²SCAN single point with band energies (6 atoms, 490 k-points, bands at 4 k-points): 4 s on 4 vCPUs (AMD EPYC 9R45).", "Our DFT code, r²SCAN DFPT Γ-point phonons, permittivity and Born charges with their ground state (6 atoms, 128 k-points, 128-point k-mesh for the density and further k-points of its own for the field's response): 30 s on 4 vCPUs (Intel Xeon).", "pydefect, finite-size charge corrections, 32 runs: 1 to 3 s each on 4 vCPUs, summing to 74 s.", "Its runs, timed or not, include those on the perfect crystal, and any on an element, but not those behind its hull of competing phases."]}}